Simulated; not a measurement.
{"formula": "AgMn2InTe4", "space_group": "I-42m", "property": "electric field gradients and quadrupole couplings", "method": {"name": "r²SCAN+rVV10", "program": "dft", "known_error": "In our tests on 74 crystals, none a known magnet or with a U, 83 quadrupole couplings lay typically 10% from the measured ones, but small ones can be far off, and in four salts with nearly degenerate d orbitals Fe's Mössbauer splittings were mostly 1.6 to 3 times too large."}, "notes": ["The gradients are for atoms at rest. Vzz is the tensor's principal value of largest size. A coupling is the size of eQVzz/h, for the isotope's tabulated quadrupole moment Q (Stone, IAEA, INDC(NDS)-0833, 2021).", "Spin–orbit coupling is left out, which can move the gradients at and beside In and Te. In our tests it moved some heavy elements' by next to nothing, and Bi's in Bi₂Se₃ by over half.", "The gradients are those of the magnetic state, whose order, uneven filling of the orbitals or slight distortion can give a site a gradient or an asymmetry that the structure's symmetry forbids. Where it makes a site's atoms differ, the largest is given. An NQR line leaves out the hyperfine field of that order, which would split it.", "The remaining notes are on the crystal's structure and ground state.", "Without a U, the gap in r²SCAN+rVV10 of a compound with moments on an open d shell can be several times too narrow.", "With spin–orbit coupling a gap in r²SCAN+rVV10 is usually too narrow, so it needn't be nearer the real one than the gap without.", "r²SCAN+rVV10 can choose the wrong magnetic order, or give one to a crystal that really has none."], "structure": {"cell": {"a": 6.384, "c": 12.572}, "sites": [["Ag", "2a", 0, 0, 0], ["Mn", "4d", 0, 0.5, 0.25], ["In", "2b", 0, 0, 0.5], ["Te", "8i", 0.2485, 0.2485, 0.1302]], "relaxed_in": "r²SCAN+rVV10", "starting_structure": "a calculated one from the Materials Project"}, "values": {"sites": {"Ag": {"Vzz_1e21_V_per_m2": 0.31, "asymmetry": 0.0}, "Mn": {"Vzz_1e21_V_per_m2": 0.7, "asymmetry": 0.0, "isotope": "55Mn", "quadrupole_coupling_size_MHz": 5.56, "highest_NQR_line_MHz": 1.67}, "In": {"Vzz_1e21_V_per_m2": -1.26, "asymmetry": 0.0, "Vzz_axis": "along c", "isotope": "115In", "quadrupole_coupling_size_MHz": 23.5, "highest_NQR_line_MHz": 3.92}, "Te": {"Vzz_1e21_V_per_m2": 23.1, "asymmetry": 0.04}}}, "ground_state": {"method": "r²SCAN+rVV10", "program": "dft", "energy_above_hull_meV_per_atom": 14, "magnetic_order": "antiferromagnetic"}, "notes_on_the_results": {"notes": ["By Löwdin's projections, In's p orbital along the axis of Vzz holds 0.60 electrons, and the two across it 0.57 each on average. These counts move charge from anions to cations, so they compare only between sites with like neighbours, and to about 0.03 electron. In our tests an imbalance of under 0.2 electron followed the gradient poorly."]}, "run_times": {"this_property": ["r²SCAN+rVV10 single point with electric field gradients (8 atoms, 147 k-points, spin-polarised): 61 s on 4 vCPUs (AMD EPYC).", "r²SCAN+rVV10 single point (8 atoms, 147 k-points, spin-polarised): 74 s on 4 vCPUs (AMD EPYC).", "Together these used 9.0 vCPU-minutes."]}}